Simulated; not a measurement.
{"formula": "CaCu3Al2", "space_group": "P6/mmm", "property": "Bader charges", "method": {"name": "r²SCAN, with Bader's analysis of the density", "program": "our DFT code", "known_error": "In our tests on over 100 crystals, our DFT code's and VASP's mean charges of an element differed by 0.01 e in the median, and by about 0.3 e at most, in perchlorates, where our DFT code's match a calculation with all the electrons."}, "notes": ["A Bader charge is not an oxidation state: in a salt it's usually smaller, and in an alloy it also counts how the atoms share the space.", "Our own script averages the atoms' charges, and gives any maximum of the density on a bond between two like atoms of a non-metal or metalloid to those atoms.", "Electrons between the atoms, as in an electride, count as an atom's unless the density has a maximum there."], "caution": "The crystal's structure or ground state is in some doubt; see the notes after the results.", "structure": {"cell": {"a": 5.279, "c": 3.992}, "sites": [["Ca", "1a", 0, 0, 0], ["Cu", "3g", 0.5, 0, 0.5], ["Al", "2c", "1/3", "2/3", 0]], "relaxed_in": "r²SCAN", "starting_structure": "a calculated one from the Open Quantum Materials Database"}, "values": {"mean_charges_e": {"Ca": 1.36, "Cu": -1.2, "Al": 1.12}, "mean_basin_volumes_Å3": {"Ca": 13.6, "Cu": 20.4, "Al": 10.8}}, "ground_state": {"method": "r²SCAN", "program": "our DFT code", "energy_above_hull_meV_per_atom": 24, "magnetic_order": "none"}, "notes_on_the_results": {"notes": ["The remaining notes are on the crystal's structure and ground state.", "Another structure of this formula, one built by analogy with a form of CeCu₃Al₂, in space group Cmmm, lies 11 meV per atom below the crystal."]}, "run_times": {"this_property": ["Our DFT code, r²SCAN single point with Bader charges (6 atoms, 1,300 k-points): 22 s on 4 vCPUs (AMD EPYC)."]}}